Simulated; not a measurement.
{"formula": "Ca3WO6", "space_group": "P2_1/c", "property": "relaxed structure and ground state", "method": {"name": "SCAN", "program": "VASP 6.6.1", "in_general": "The crystal is relaxed with density functional theory in VASP, a plane-wave PAW code, using SCAN, a meta-GGA functional, with spin. DFT starts from a learned potential's guess (PET-MAD or PET-OMat) where that lies near the starting structure, and from the starting structure too where the guess goes far. A few collinear magnetic orders are tried wherever a moment survives, and the relaxation keeps the starting symmetry unless such an order lowers it. All this is at 0 K, for perfectly ordered crystals, without zero-point energy, spin–orbit coupling, a Hubbard U or long-range dispersion forces. VASP gives the energies, forces and stresses, and our own optimiser moves the atoms and the cell, with the stress corrected for the finite cutoff."}, "values": {"volume_Å3_per_atom": 12.74, "density_g_per_cm3": 5.22, "formation_energy_eV_per_atom": -3.063, "band_gap_eV": 3.64, "least_direct_gap_eV": 3.87, "magnetic_order": "none"}, "structure": {"cell": {"a": 5.513, "b": 5.797, "c": 9.678, "beta": 124.55}, "sites": [["Ca", "2a", 0, 0, 0], ["Ca", "4e", 0.227, 0.059, 0.744], ["W", "2d", 0.5, 0, 0.5], ["O", "4e", 0.165, 0.1759, 0.4481], ["O", "4e", 0.2605, 0.7252, 0.4287], ["O", "4e", 0.3908, 0.0529, 0.2753]], "relaxed_in": "SCAN", "starting_structure": "a measured one from the Crystallography Open Database", "before_relaxation": {"space_group": "P2_1/c", "cell": {"a": 5.552, "b": 5.81, "c": 9.728, "beta": 124.61}, "sites": [["Ca", "2a", 0, 0, 0], ["Ca", "4e", 0.2294, 0.0569, 0.7442], ["W", "2d", 0.5, 0, 0.5], ["O", "4e", 0.1676, 0.1755, 0.4505], ["O", "4e", 0.2641, 0.7248, 0.4306], ["O", "4e", 0.387, 0.0526, 0.2746]]}}, "measured": ["Measured at an unlisted temperature: a = 5.552 Å, b = 5.810 Å, c = 9.728 Å and β = 124.61° (Day et al., Journal of Solid State Chemistry, 2011; COD 1563081). The relaxed volume is 1.4% smaller. In the measured cell, the relaxed fractional coordinates put every atom within 0.02 Å of its measured place."], "notes_on_the_results": {"notes": ["Relaxed Ca₃WO₆: space group P2_1/c, 20 atoms in the primitive cell, 12.74 Å³ per atom, 5.22 g/cm³", "Neighbours: Ca1 has 6 O (2 at 2.26, 2 at 2.31 and 2 at 2.32 Å) [CaO₆ octahedron, angles 85 to 95°]. Ca2 has 8 O at 2.31 to 2.97 Å [1 more O at 3.37 Å]. W has 6 O (2 at 1.91, 2 at 1.92 and 2 at 1.93 Å) [WO₆ octahedron]. O1 has 1 W at 1.91 Å and 4 Ca (2 at 2.26 to 2.33 and 2 at 2.67 to 2.77 Å). O2 has 1 W at 1.93 Å and 4 Ca (3 at 2.32 to 2.55 and 1 at 2.97 Å). O3 has 1 W at 1.92 Å and 3 Ca (2 at 2.31 and 1 at 2.38 Å). The shortest Ca–Ca distance is 3.21 Å and Ca–W 3.27 Å.", "Formation energy: −3.063 eV per atom, from fcc Ca (space group Fm-3m), bcc W (space group Im-3m) and O₂ molecules.", "Magnetism: no moments survive from a start with parallel spins.", "Band gap (SCAN): 3.64 eV, indirect, from the zone-boundary point k = (0.5, 0, 0) to Γ. The least direct gap is 3.87 eV, at Γ. Here k is in the reciprocal axes of the conventional cell."]}, "run_times": {"this_calculation": ["VASP, SCAN single point (20 atoms, 24 k-points, spin-polarised, light settings): 10 min on 4 vCPUs (Intel Xeon).", "VASP, SCAN single point (20 atoms, 90 k-points): 2.4 min on 16 vCPUs (AMD EPYC).", "The learned potential PET-OMat, finite-difference Hessian to precondition DFT's relaxation (20 atoms): 8 s on 4 vCPUs (Intel Xeon).", "VASP, SCAN relaxation (20 atoms, 24 k-points, 3 steps): 3.1 min on 16 vCPUs (Intel Xeon).", "VASP, SCAN single point with band energies, with its SCF unconverged (20 atoms, 36 k-points): 7.1 min on 16 vCPUs (AMD EPYC).", "VASP, SCAN single point with band energies (20 atoms, 90 k-points, bands at 118 k-points): 31 min on 16 vCPUs (AMD EPYC).", "Together these used 12 vCPU-hours."]}}